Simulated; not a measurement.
{"formula": "Cs2CuAl3F12", "space_group": "R-3m", "property": "electric field gradients and quadrupole couplings", "method": {"name": "r²SCAN", "program": "dft", "known_error": "In our tests on 74 crystals, 83 quadrupole couplings of various elements lay typically 10% from the measured ones, and within 25% four times in five, though small ones can be far off."}, "notes": ["The gradients are for atoms at rest. Vzz is the tensor's principal value of largest size. A coupling is the size of eQVzz/h, for the isotope's tabulated quadrupole moment Q (Stone, IAEA, INDC(NDS)-0833, 2021). A site's number counts its element's sites in the structure's order.", "The remaining notes are on the crystal's structure and ground state.", "r²SCAN puts Cu's and Ag's filled d levels too high, so such a compound's gap is typically 1 to 2 eV too narrow, and can close."], "values": {"sites": {"Cs": {"Vzz_1e21_V_per_m2": -0.7, "asymmetry": 0.0, "isotope": "133Cs", "quadrupole_coupling_size_MHz": 0.058, "highest_NQR_line_MHz": 0.013}, "Cu": {"Vzz_1e21_V_per_m2": 0.57, "asymmetry": 0.0, "Vzz_axis": "along c", "isotope": "63Cu", "quadrupole_coupling_size_MHz": 3.04, "highest_NQR_line_MHz": 1.52}, "Al": {"Vzz_1e21_V_per_m2": -2.6, "asymmetry": 0.04, "isotope": "27Al", "quadrupole_coupling_size_MHz": 9.22, "highest_NQR_line_MHz": 2.77}, "F1": {"Vzz_1e21_V_per_m2": 10.0, "asymmetry": 0.36}, "F2": {"Vzz_1e21_V_per_m2": 6.88, "asymmetry": 0.29}}}, "structure": {"cell": {"a": 7.012, "c": 18.074}, "sites": [["Cs", "6c", 0, 0, 0.3786], ["Cu", "3a", 0, 0, 0], ["Al", "9d", 0.5, 0, 0.5], ["F", "18h", 0.1251, 0.8749, 0.1733], ["F", "18h", 0.1541, 0.8459, 0.9305]], "relaxed_in": "r²SCAN", "starting_structure": "a calculated one from the Alexandria database"}, "ground_state": {"method": "r²SCAN", "program": "dft", "energy_above_hull_meV_per_atom": 36, "magnetic_order": "none"}, "notes_on_the_results": {"notes": ["By Löwdin's projections, Cu's d orbitals hold 9.97 electrons, and dxy + dx²−y² − (dxz + dyz)/2 − dz² is 0.00, with z along the axis of Vzz. These counts move charge from anions to cations, so they compare only between sites with like neighbours, and to about 0.03 electron. A positive imbalance makes Vzz more positive, but uneven p orbitals, which aren't counted, often outweigh it."]}, "run_times": {"this_property": ["r²SCAN single point with electric field gradients (18 atoms, 162 k-points): 23 s on 4 vCPUs (Intel Xeon).", "r²SCAN single point (18 atoms, 162 k-points): 39 s on 4 vCPUs (Intel Xeon).", "Together these used 4.1 vCPU-minutes."]}}